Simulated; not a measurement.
{"material": "amorphous Ge₂₇In₁₅Te₅₈", "nominal_atomic_percent": {"Ge": 27.0, "In": 15.0, "Te": 58.0}, "how_its_cells_were_made": "A learned potential (a NEP) cooled 6 melts of about 100 atoms (starting temperature 1200 K) at 0.7 to 2.1 K/ps, under 0.3 GPa, and another, PET-MAD, annealed them. VASP, in r²SCAN+rVV10 without spin, then relaxed each glass's atoms and volume at 0 K. The melts were cooled under a load, which was chosen to bring six trial glasses near their measured densities. So fast a quench leaves more disorder than a real glass has, and the composition may really crystallise or unmix.", "cells": 6, "density": {"method": "The volume that VASP's r²SCAN+rVV10 gave after the learned potential's quench.", "known_error": "It was about 4% under the measured density in 32 chalcogenide glasses and films.", "g_per_cm3": 5.6}, "thermal_conductivity": {"method": "Calculated by the harmonic theory of Allen and Feldman, in r²SCAN+rVV10 without spin, by our plane-wave PAW DFT code. That relaxed each cell's atoms again at its volume, to 0.003 eV/Å, and found its force constants by perturbation theory, at 300 eV and Γ. They were interpolated to 4×4×4 wavevectors, with the long-ranged forces of the Born charges. Those forces are left out in cells 1, 3, 4 and 5, where the filled and empty levels at that k-point, which may be a defect's, lie within 0.5 eV, and the levels there are smeared by 0.05 eV. A mode's diffusivity sums its couplings to the others by the heat flux, and we gave that sum's delta function a Gaussian's standard deviation of 0.3 to 0.32 meV, which is four spacings of the lower half of the modes. The modes have Bose–Einstein statistics, and the structure is frozen at every temperature. Anharmonicity, the long free paths of sound waves, any electrons' heat and a film's interfaces are left out.", "known_error": "It usually reads low, and it failed its check on changes. For about 35 chalcogenide glasses and films at room temperature, it gave a median of about 0.75 of the measured value, and 0.6 to 1.15 for eight in ten. Most bulk selenides read about 0.7, as did Ge₂Sb₂Te₅, the best-measured film, while one laboratory's films and two Te-rich glasses mostly read high. It followed the changes among bulk Ge–Ga–Se glasses, but among like tellurides it did worse than assuming none. Other temperatures are unchecked, and many such glasses soften or crystallise below 600 K.", "numerical_tests": "In tests on about ten chalcogenide cells, another k-point moved the value at 300 K by up to 4%, and the recommended 500 eV by about 1% at most. Leaving out the Born charges' forces lowered it by 2 to 6%. VASP's force constants, with our own sum, gave 7% more in one cell. Twice the atoms moved GeSe₂'s by −1 ± 3%.", "at_300_k_w_per_m_k": 0.146, "its_standard_error_over_the_cells": 0.004, "by_cell_at_300_k_w_per_m_k": {"1": 0.136, "2": 0.151, "3": 0.162, "4": 0.15, "5": 0.136, "6": 0.141}, "thermal_diffusivity_at_300_k_mm2_per_s": 0.119, "by_temperature_w_per_m_k": {"100 K": 0.136, "150 K": 0.142, "200 K": 0.144, "250 K": 0.145, "300 K": 0.146, "400 K": 0.147, "500 K": 0.147, "600 K": 0.147}, "notes_on_the_results": {"cautions": ["Cell 5: Its response to a field was very uneven, or off by over 10% by the program's estimate, so it was run again without the field."]}}, "minimum_thermal_conductivity": {"method": "Cahill and Pohl's formula, for comparison, with the speeds of sound from Voigt's averages of VASP's r²SCAN+rVV10 elastic constants. For those a learned potential proposed how the ions follow a strain.", "known_error": "It reads high. For about 35 chalcogenides, the value at 300 K was a median 1.3 times the measured one, and 1.1 to 2.1 for eight in ten. Such cells' Young's moduli average about 14% under the measured ones, so the speeds are probably a little low.", "longitudinal_and_transverse_speeds_km_per_s": [2.47, 1.33], "at_300_k_w_per_m_k": 0.27, "at_high_temperature_w_per_m_k": 0.28}, "thermodynamics": {"method": "Our harmonic sums over the same r²SCAN+rVV10 modes of our DFT code, at constant volume.", "known_error": "They weren't checked against measurements. They leave out anharmonicity, expansion, the glass transition and the configurational entropy.", "heat_capacity_j_per_g_k": {"100 K": 0.181, "150 K": 0.202, "200 K": 0.212, "250 K": 0.216, "300 K": 0.219, "400 K": 0.221, "500 K": 0.223, "600 K": 0.223}, "vibrational_entropy_at_300_k_j_per_k_and_mole_of_atoms": 47.2, "zero_point_energy_mev_per_atom": 19.7}, "vibrations": {"method": "Our sums over the same harmonic r²SCAN+rVV10 modes and Allen–Feldman diffusivities of our DFT code, with the cells pooled. A participation ratio is 1 where all atoms share a mode's energy equally.", "known_error": "They weren't checked against measurements. In four cells of various glasses, VASP's wavenumbers agreed within about 5 cm⁻¹ (root mean square). So small a cell describes the lowest band poorly, and overstates a localised mode's participation ratio.", "columns": ["per cent of the modes", "their mean diffusivity in mm²/s", "per cent of the conductivity at 300 K", "their mean participation ratio at Γ", "per cent of the infrared intensity at Γ, by the Born charges of cells 2 and 6"], "by_wavenumber_per_cm": {"0 to 20": [2.4, 0.554, 11.3, 0.37, 0.4], "20 to 40": [11.7, 0.276, 27.8, 0.47, 3.4], "40 to 60": [16.4, 0.192, 27.1, 0.5, 5.8], "60 to 80": [13.4, 0.135, 15.5, 0.44, 6.6], "80 to 100": [7.8, 0.08, 5.3, 0.29, 8.6], "100 to 120": [7.7, 0.055, 3.6, 0.24, 12.3], "120 to 140": [8.6, 0.045, 3.3, 0.23, 14.3], "140 to 160": [8.8, 0.035, 2.5, 0.2, 17.0], "160 to 180": [10.2, 0.032, 2.7, 0.18, 14.6], "180 to 200": [5.1, 0.016, 0.6, 0.08, 8.0], "200 to 220": [3.8, 0.008, 0.2, 0.04, 4.3], "220 to 240": [3.2, 0.005, 0.1, 0.04, 3.8], "240 to 260": [0.6, 0.003, 0.0, 0.03, 0.7], "260 to 280": [0.2, 0.0, 0.0, 0.03, 0.1], "280 to 300": [0.1, 0.0, 0.0, 0.02, 0.0]}}, "notes_on_the_results": {"remarks": ["3 of the 6 melts showed Bragg peaks at first, and ended amorphous only when cooled again, faster."]}, "run_times": ["r²SCAN+rVV10 relaxation, perturbation theory and Allen–Feldman sums in our DFT code, 4 runs (96 to 104 atoms): 843 to 2,890 s each on 16 vCPUs (AMD EPYC).", "r²SCAN+rVV10 relaxation, perturbation theory with a field and Allen–Feldman sums in our DFT code, 3 runs (96 to 104 atoms): 995 to 3,315 s each on 16 vCPUs (AMD EPYC)."]}